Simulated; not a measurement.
{"formula": "LaFeO3", "space_group": "Pnma", "property": "cell", "units": {"volume": "Å³ per atom", "a": "Å", "b": "Å", "c": "Å"}, "notes": ["The measured volume is a single paper's, mostly at room temperature, and other papers' can differ from it by 1 or 2%.", "A calculated cell leaves out zero-point and thermal expansion, unless its method names them.", "The starting structure is a measured one from the Crystallography Open Database, with 20 atoms in the primitive cell.", "The ground states with a U are in r²SCAN+U (U = 2.5 eV on Fe) and PBE+U (U = 3.5 eV on Fe).", "Each ground state has the lowest of a few collinear magnetic orders, which needn't be the real crystal's.", "A method without structure_from relaxed the crystal itself. Its time sums all of its runs on this crystal, with any search of magnetic orders. A method with structure_from starts from that ground state, whose runs its time leaves out, and so does one with relaxed_again_from, which then relaxes the crystal by its own method. Runs on elements and free atoms, which many crystals share, are mostly left out too. Machines differ, so like runs' times can differ severalfold. K-points are counted before symmetry."], "notes_on_several_methods": [{"methods": ["LDA", "AM05", "PBEsol", "optB86b-vdW", "optB88-vdW", "rev-vdW-DF2", "vdW-DF-cx", "vdW-DF3-opt2"], "note": "The ground state's runs didn't search the filling of the open d or f shell, so a state of lower energy, perhaps with a gap, may have been missed."}], "calculated": {"the local density approximation": [{"method": "LDA", "program": "our DFT code", "values": {"volume": 10.72}, "magnetic_order": "ferromagnetic", "vCPU_hours": 4.9, "longest_run": "Our DFT code, LDA single point (20 atoms, 96 k-points, spin-polarised, light settings): 3.2 min on 16 vCPUs (Intel Xeon)", "notes_on_the_results": {"notes": ["Its relaxed structure has space group Imma."]}}], "GGAs": [{"method": "AM05", "program": "VASP 6.6.1", "values": {"volume": 11.19, "a": 5.394, "b": 7.635, "c": 5.433}, "magnetic_order": "ferromagnetic"}, {"method": "BLYP", "program": "our DFT code", "values": {"volume": 12.88, "a": 5.752, "b": 7.973, "c": 5.616}, "magnetic_order": "antiferromagnetic", "vCPU_hours": 2.6, "longest_run": "Our DFT code, BLYP relaxation (20 atoms, 150 k-points, spin-polarised, 8 steps): 1.9 min on 16 vCPUs (Intel Xeon)"}, {"method": "PBE", "program": "VASP 6.6.1", "values": {"volume": 12.39, "a": 5.653, "b": 7.889, "c": 5.555}, "magnetic_order": "antiferromagnetic"}, {"method": "PBE", "program": "our DFT code", "values": {"volume": 12.39, "a": 5.655, "b": 7.886, "c": 5.556}, "magnetic_order": "antiferromagnetic", "vCPU_hours": 2.3, "longest_run": "Our DFT code, PBE single point (40 atoms, 36 k-points, spin-polarised, light settings): 61 s on 4 vCPUs (Intel Xeon)"}, {"method": "PBEsol", "program": "our DFT code", "values": {"volume": 11.14}, "magnetic_order": "ferromagnetic", "vCPU_hours": 8.5, "longest_run": "Our DFT code, PBEsol relaxation (40 atoms, 100 k-points, spin-polarised, 10 steps): 6.8 min on 16 vCPUs (AMD EPYC)", "notes_on_the_results": {"notes": ["Its relaxed structure has space group Imma."]}}, {"method": "PBEsol", "program": "VASP 6.6.1", "values": {"volume": 11.17, "a": 5.39, "b": 7.62, "c": 5.441}, "magnetic_order": "ferromagnetic"}, {"method": "revPBE", "program": "our DFT code", "values": {"volume": 12.66, "a": 5.706, "b": 7.943, "c": 5.588}, "magnetic_order": "antiferromagnetic", "vCPU_hours": 2.9, "longest_run": "Our DFT code, revPBE single point with band energies (20 atoms, 150 k-points, bands at 171 k-points, spin-polarised): 93 s on 16 vCPUs (AMD EPYC)"}, {"method": "RPBE", "program": "our DFT code", "values": {"volume": 12.77, "a": 5.726, "b": 7.964, "c": 5.601}, "magnetic_order": "antiferromagnetic", "vCPU_hours": 2.5, "longest_run": "Our DFT code, RPBE single point (40 atoms, 45 k-points, spin-polarised, light settings): 62 s on 16 vCPUs (Intel Xeon)"}], "GGAs with dispersion forces": [{"method": "BEEF-vdW", "program": "VASP 6.6.1", "values": {"volume": 12.58, "a": 5.676, "b": 7.934, "c": 5.587}, "magnetic_order": "antiferromagnetic"}, {"method": "PBE+D3", "program": "our DFT code", "values": {"volume": 12.15, "a": 5.605, "b": 7.842, "c": 5.529}, "magnetic_order": "antiferromagnetic", "vCPU_hours": 2.7, "longest_run": "Our DFT code, PBE+D3 single point (40 atoms, 48 k-points, spin-polarised, light settings): 83 s on 16 vCPUs (Intel Xeon)"}, {"method": "revPBE+D3", "program": "our DFT code", "values": {"volume": 12.2, "a": 5.613, "b": 7.854, "c": 5.536}, "magnetic_order": "antiferromagnetic", "vCPU_hours": 3.2, "longest_run": "Our DFT code, revPBE+D3 relaxation (20 atoms, 180 k-points, spin-polarised, 6 steps): 1.9 min on 16 vCPUs (AMD EPYC)"}, {"method": "vdW-DF-cx", "program": "VASP 6.6.1", "values": {"volume": 11.25, "a": 5.397, "b": 7.627, "c": 5.466}, "magnetic_order": "ferromagnetic", "notes_on_the_results": {"notes": ["Its relaxed structure has space group Imma, to within 0.1 Å."]}}, {"method": "vdW-DF2", "program": "VASP 6.6.1", "values": {"volume": 13.13, "a": 5.77, "b": 8.033, "c": 5.663}, "magnetic_order": "antiferromagnetic"}, {"method": "vdW-DF3-opt2", "program": "VASP 6.6.1", "values": {"volume": 11.37, "a": 5.417, "b": 7.676, "c": 5.467}, "magnetic_order": "ferromagnetic"}], "meta-GGAs": [{"method": "LAK", "program": "VASP 6.6.1", "values": {"volume": 12.49, "a": 5.631, "b": 7.936, "c": 5.593}, "magnetic_order": "antiferromagnetic"}, {"method": "r²SCAN", "program": "our DFT code", "values": {"volume": 12.14, "a": 5.577, "b": 7.851, "c": 5.546}, "magnetic_order": "antiferromagnetic", "vCPU_hours": 1.6, "H100_GPU_hours": 0.00098, "longest_run": "Our DFT code, r²SCAN single point (40 atoms, 45 k-points, spin-polarised, light settings): 29 s on 16 vCPUs (Intel Xeon)"}, {"method": "r²SCAN", "program": "VASP 6.6.1", "values": {"volume": 12.3, "a": 5.611, "b": 7.881, "c": 5.561}, "magnetic_order": "antiferromagnetic"}, {"method": "r²SCAN", "program": "ABINIT 10.8.3", "values": {"volume": 12.18, "a": 5.581, "b": 7.861, "c": 5.553}, "magnetic_order": "antiferromagnetic"}, {"method": "r²SCAN+D3", "program": "our DFT code", "values": {"volume": 12.04, "a": 5.557, "b": 7.829, "c": 5.533}, "magnetic_order": "antiferromagnetic", "vCPU_hours": 2.4, "longest_run": "Our DFT code, r²SCAN+D3 single point with band energies (20 atoms, 150 k-points, bands at 92 k-points, spin-polarised): 2.1 min on 16 vCPUs (Intel Xeon)"}, {"method": "r²SCAN+D4", "program": "our DFT code", "values": {"volume": 12.06, "a": 5.563, "b": 7.833, "c": 5.535}, "magnetic_order": "antiferromagnetic", "vCPU_hours": 2.4, "longest_run": "Our DFT code, r²SCAN+D4 single point with band energies (20 atoms, 150 k-points, bands at 92 k-points, spin-polarised): 76 s on 16 vCPUs (Intel Xeon)"}, {"method": "r²SCAN+rVV10", "program": "our DFT code", "values": {"volume": 12.02, "a": 5.552, "b": 7.826, "c": 5.534}, "magnetic_order": "antiferromagnetic", "vCPU_hours": 2.1, "longest_run": "Our DFT code, r²SCAN+rVV10 single point with band energies (20 atoms, 150 k-points, bands at 64 k-points, spin-polarised): 40 s on 16 vCPUs (Intel Xeon)"}], "functionals with a Hubbard U": [{"method": "PBE+U", "program": "our DFT code", "values": {"volume": 12.53, "a": 5.666, "b": 7.927, "c": 5.582}, "magnetic_order": "antiferromagnetic", "vCPU_hours": 1.8, "longest_run": "Our DFT code, PBE+U single point (40 atoms, 32 k-points, spin-polarised, light settings): 55 s on 4 vCPUs (Intel Xeon)"}, {"method": "r²SCAN+U", "program": "our DFT code", "values": {"volume": 12.22, "a": 5.588, "b": 7.869, "c": 5.557}, "magnetic_order": "antiferromagnetic", "vCPU_hours": 1.2, "H100_GPU_hours": 0.00092, "longest_run": "Our DFT code, r²SCAN+U single point (40 atoms, 12 k-points, spin-polarised, light settings): 1.7 min on 4 vCPUs (AMD EPYC 7R43)"}], "hybrid functionals": [{"method": "B3LYP", "program": "our DFT code", "values": {"volume": 12.52, "a": 5.662, "b": 7.922, "c": 5.583}, "magnetic_order": "antiferromagnetic", "vCPU_hours": 5.1, "H100_GPU_hours": 0.00098, "longest_run": "Our DFT code, B3LYP single point (20 atoms, 24 k-points, spin-polarised): 3.0 min on 16 vCPUs (AMD EPYC)"}, {"method": "HSE06", "program": "our DFT code", "values": {"volume": 12.12, "a": 5.585, "b": 7.843, "c": 5.532}, "magnetic_order": "antiferromagnetic", "vCPU_hours": 4.4, "H100_GPU_hours": 0.00098, "longest_run": "Our DFT code, HSE06 single point (20 atoms, 24 k-points, spin-polarised): 2.0 min on 16 vCPUs (AMD EPYC)"}, {"method": "HSE06+D3", "program": "our DFT code", "values": {"volume": 11.84, "a": 5.53, "b": 7.784, "c": 5.499}, "magnetic_order": "antiferromagnetic", "vCPU_hours": 5.5, "longest_run": "Our DFT code, HSE06+D3 single point (20 atoms, 24 k-points, spin-polarised): 2.5 min on 16 vCPUs (AMD EPYC)"}, {"method": "HSEsol", "program": "our DFT code", "values": {"volume": 11.8, "a": 5.527, "b": 7.775, "c": 5.493}, "magnetic_order": "antiferromagnetic", "vCPU_hours": 12, "H100_GPU_hours": 0.00098, "longest_run": "Our DFT code, HSEsol relaxation (20 atoms, 24 k-points, spin-polarised, 6 steps): 13 min on 16 vCPUs (Intel Xeon)"}, {"method": "PBE0", "program": "our DFT code", "values": {"volume": 12.11, "a": 5.582, "b": 7.843, "c": 5.534}, "magnetic_order": "antiferromagnetic", "vCPU_hours": 6.3, "H100_GPU_hours": 0.00098, "longest_run": "Our DFT code, PBE0 single point (20 atoms, 24 k-points, spin-polarised): 5.9 min on 16 vCPUs (Intel Xeon)"}, {"method": "r²SCAN0", "program": "our DFT code", "values": {"volume": 11.99, "a": 5.548, "b": 7.822, "c": 5.527}, "magnetic_order": "antiferromagnetic", "vCPU_hours": 6.5, "H100_GPU_hours": 0.00098, "longest_run": "Our DFT code, r²SCAN0 single point (20 atoms, 24 k-points, spin-polarised): 6.2 min on 16 vCPUs (Intel Xeon)"}, {"method": "r²SCANh", "program": "our DFT code", "values": {"volume": 12.08, "a": 5.565, "b": 7.84, "c": 5.539}, "magnetic_order": "antiferromagnetic", "vCPU_hours": 5.0, "H100_GPU_hours": 0.00098, "longest_run": "Our DFT code, r²SCANh single point (20 atoms, 24 k-points, spin-polarised): 2.7 min on 16 vCPUs (AMD EPYC)"}]}, "without_a_value": [{"methods": ["rVV10 in VASP"], "why": "It gave no result. The electrons did not reach self-consistency."}, {"methods": ["SCAN in VASP"], "why": "Our set-up doesn't run it."}, {"methods": ["revTPSS in VASP"], "why": "It gave no result. The electrons settled in another state when the bands were calculated."}, {"methods": ["MS2 in VASP"], "why": "It gave no result. It was stopped before it finished."}, {"methods": ["r²SCAN-L in VASP"], "why": "Our set-up doesn't run it."}, {"methods": ["OFR2 in VASP"], "why": "Our set-up doesn't run it."}]}